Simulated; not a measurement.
{"material": "amorphous Si₄₆N₃₇H₁₇ at 2.351 g/cm³", "family": "covalent amorphous films", "design": {"base": "Si", "second": "H", "second_percent": 17, "third": "N", "third_percent": 37, "fourth": null, "fourth_percent": 0, "packing": 88}, "nominal_atomic_percent": {"H": 17.0, "N": 37.0, "Si": 46.0}, "method": "One cell of this glass, which learned potentials quenched from the melt and DFT then relaxed. One cell's values scatter about the glass's. Springs hindered gas molecules from forming while it was hot, and where there is Si they also hinder any O from bonding to C or H. The density is an input. So fast a quench leaves far more dangling bonds than a real film has, and the composition may really crystallise or unmix. VASP then calculated the cells in r²SCAN+rVV10 at one k-point, without spin. A cell counts as relaxed if no force is over 0.15 eV/Å. A learned potential proposes how the ions follow a strain or a field, and directions in which it slides are pinned. That can leave one cell's modulus a fifth too high. The moduli are Voigt's averages, an upper bound. Neighbours are counted within 0.4 Å of the sum of their covalent radii but not across four-membered rings, and their means are over the atoms other than hydrogen. The mean bond length averages each kind of bond's median, and leaves out bonds to hydrogen. The formation energy is from the elements' crystals and molecules, whose runs had their own cutoff and k-meshes, with no correction. The electrons' responses are plain r²SCAN's. The spectrum is of independent electrons on a finer mesh, with the empty bands raised by HSE06's shift. The index is at 633 nm, from ε∞ in a finite field, with that spectrum's dispersion. A defect's absorption can pull a cell's index below √ε∞.", "check_against_measurements": {"summary": "Against measurements on deposited films, at their measured densities, this method's mean error, and its root-mean-square error in a change, were: Young's modulus 15% high and 31% (9 cases, and 4 with no value); index 31% high and 76% (10 cases, and 7 with no value); dielectric constant κ 4% low and 23% (13 cases, and 1 with no value). Over amorphous materials of all sorts, they were 1% high and 2% for 50 bond lengths, and 1% high and 13% for 53 coordination numbers. The index did no better than predicting no change. No formation energy or thermal conductivity was compared.", "properties": {"Young's modulus": {"bar": "missed, with an error in a change of 31%, against a bar of 22% and 143% for predicting no change", "least_change_taken_as_resolved": "37%"}, "dielectric constant κ": {"bar": "missed, with an error in a change of 23%, against a bar of 15% and 40% for predicting no change", "least_change_taken_as_resolved": "27%"}, "mean bond length": {"bar": "missed, with an error in a change of 2.7% among films, against a bar of 2% and 22% for predicting no change", "least_change_taken_as_resolved": "4%"}, "mean coordination number": {"bar": "missed, with an error in a change of 13% (15% among films), against a bar of 10% and 69% for predicting no change", "least_change_taken_as_resolved": "17%"}}, "failed": {"refractive index": "an error in a change of 76%, against a bar of 3.5% and 18% for predicting no change"}}, "atoms_in_the_cell": {"H": 20, "N": 42, "Si": 53}, "density_g_per_cm3": 2.351, "youngs_modulus_gpa": 124.406, "mean_coordination": 3.495, "mean_bond_length_angstrom": 1.892, "formation_energy_ev_per_atom": -0.557, "pressure_gpa": -1.028, "static_dielectric_constant": 9.304, "refractive_index": 2.667, "bulk_modulus_gpa": 76.304, "shear_modulus_gpa": 50.643, "electronic_dielectric_constant": 6.053, "hse06_gap_between_levels_at_gamma_ev": 1.123, "failures": [], "structure_from_the_learned_potential": {"cubic_cell_side_angstrom": 11.399, "positions_angstrom": {"H": [[6.047, 2.546, 9.887], [0.028, 0.066, 10.435], [0.211, 5.649, 3.765], [1.891, 0.358, 1.588], [6.23, 5.175, 0.41], [4.932, 11.113, 2.267], [10.775, 5.606, 2.341], [3.194, 3.986, 3.274], [7.323, 7.288, 3.455], [4.805, 6.692, 0.843], [6.258, 10.88, 1.011], [3.401, 11.074, 8.072], [1.912, 9.802, 9.116], [5.858, 2.038, 4.206], [4.986, 1.954, 7.379], [0.521, 2.764, 5.138], [4.999, 6.702, 10.064], [6.447, 11.06, 3.169], [9.188, 9.38, 3.729], [2.073, 10.372, 11.094]], "N": [[5.523, 1.187, 7.771], [6.743, 11.286, 9.854], [10.75, 8.134, 3.331], [9.571, 6.188, 5.156], [4.521, 0.487, 10.59], [2.147, 9.527, 6.567], [3.055, 3.307, 5.778], [4.024, 11.085, 2.716], [5.232, 4.798, 4.685], [11.368, 11.013, 3.267], [0.58, 8.884, 1.291], [2.315, 1.262, 4.01], [7.652, 8.975, 10.31], [10.514, 6.598, 7.807], [6.466, 9.089, 4.903], [4.072, 5.511, 7.132], [4.734, 8.544, 2.595], [4.033, 8.299, 8.343], [0.17, 6.445, 10.357], [5.018, 9.04, 11.192], [6.391, 6.885, 3.438], [10.188, 8.726, 9.343], [8.534, 8.171, 6.912], [9.235, 1.588, 4.232], [8.423, 5.094, 7.495], [6.309, 9.828, 7.477], [3.908, 7.815, 5.34], [9.298, 8.457, 0.724], [2.66, 7.833, 10.785], [2.087, 9.172, 3.684], [7.085, 0.348, 5.562], [2.936, 3.51, 8.712], [10.745, 6.118, 1.469], [8.754, 6.368, 10.374], [4.253, 11.334, 5.666], [6.063, 6.954, 6.655], [1.725, 0.967, 6.633], [1.133, 4.846, 7.152], [8.788, 10.313, 3.805], [1.652, 7.304, 8.265], [0.877, 7.311, 5.589], [4.883, 2.115, 3.936]], "Si": [[3.163, 1.351, 11.192], [0.682, 6.52, 7.138], [10.214, 7.019, 9.468], [8.593, 4.822, 4.508], [5.69, 1.179, 9.465], [11.045, 6.834, 4.439], [8.145, 3.202, 1.166], [5.766, 11.314, 6.626], [8.42, 1.457, 5.854], [7.649, 3.872, 6.472], [1.786, 6.666, 9.877], [9.331, 9.461, 10.686], [6.445, 5.178, 3.494], [9.153, 6.522, 6.813], [11.17, 5.199, 0.081], [9.469, 1.294, 0.968], [4.071, 3.581, 4.383], [5.656, 10.643, 11.082], [2.811, 4.319, 7.159], [11.292, 2.545, 1.892], [7.316, 9.992, 8.92], [3.336, 9.52, 2.455], [3.148, 4.661, 10.03], [2.873, 11.086, 6.7], [9.048, 4.632, 10.762], [1.143, 0.849, 2.795], [9.849, 0.365, 7.764], [6.885, 8.491, 6.488], [0.022, 3.665, 7.87], [0.517, 9.392, 2.981], [3.941, 0.68, 4.081], [2.257, 8.428, 5.23], [2.104, 9.11, 0.494], [5.646, 5.226, 6.322], [10.641, 7.816, 1.575], [2.374, 8.842, 8.124], [9.189, 3.887, 8.509], [1.356, 3.578, 0.345], [0.535, 1.412, 7.798], [3.759, 3.516, 0.561], [5.973, 4.1, 1.411], [5.573, 7.916, 1.146], [4.255, 7.985, 10.054], [9.32, 9.425, 7.964], [1.741, 2.462, 9.578], [5.272, 8.052, 4.143], [7.878, 7.621, 11.38], [1.824, 2.137, 5.393], [9.948, 0.276, 10.294], [7.188, 10.535, 4.308], [4.384, 7.238, 6.979], [9.72, 0.211, 3.216], [9.437, 3.092, 3.253]]}}, "structure_relaxed_by_dft": {"cubic_cell_side_angstrom": 11.399, "positions_angstrom": {"H": [[6.13, 2.538, 9.916], [0.046, 0.056, 10.451], [0.196, 5.626, 3.801], [1.849, 0.035, 1.751], [6.337, 5.22, 0.466], [4.924, 11.137, 2.274], [11.093, 5.671, 2.349], [3.181, 4.029, 3.22], [7.341, 7.283, 3.596], [4.805, 6.62, 0.816], [6.371, 10.772, 1.062], [3.377, 11.098, 8.109], [1.86, 9.842, 9.118], [5.807, 2.065, 4.218], [5.1, 1.994, 7.435], [0.437, 2.741, 5.14], [4.992, 6.711, 10.034], [6.414, 11.058, 3.109], [9.169, 9.358, 3.756], [2.043, 10.384, 11.063]], "N": [[5.542, 1.16, 7.82], [6.809, 11.258, 9.886], [10.731, 8.121, 3.309], [9.546, 6.201, 5.153], [4.628, 0.484, 10.682], [2.127, 9.565, 6.549], [2.976, 3.356, 5.726], [4.036, 11.045, 2.757], [5.234, 4.772, 4.705], [11.298, 10.99, 3.302], [0.57, 8.893, 1.277], [2.268, 1.217, 4.039], [7.641, 8.892, 10.271], [10.5, 6.615, 7.774], [6.406, 9.091, 4.899], [4.049, 5.539, 7.118], [4.701, 8.465, 2.581], [4.005, 8.328, 8.335], [0.177, 6.413, 10.31], [5.029, 9.033, 11.204], [6.419, 6.857, 3.543], [10.165, 8.704, 9.313], [8.536, 8.256, 6.89], [9.168, 1.583, 4.157], [8.326, 5.256, 7.522], [6.301, 9.839, 7.483], [3.872, 7.821, 5.328], [9.305, 8.396, 0.675], [2.642, 7.857, 10.76], [2.065, 9.169, 3.655], [7.034, 0.314, 5.526], [2.918, 3.577, 8.67], [10.827, 6.109, 1.473], [8.779, 6.312, 10.395], [4.232, 11.357, 5.694], [6.042, 6.982, 6.659], [1.712, 1.025, 6.683], [1.091, 4.889, 7.126], [8.72, 10.274, 3.746], [1.643, 7.339, 8.234], [0.849, 7.35, 5.565], [4.831, 2.122, 3.936]], "Si": [[3.267, 1.352, 11.297], [0.659, 6.574, 7.111], [10.208, 7.001, 9.443], [8.613, 4.794, 4.564], [5.758, 1.163, 9.516], [11.015, 6.843, 4.429], [8.164, 3.188, 1.131], [5.746, 11.314, 6.641], [8.298, 1.5, 5.758], [7.644, 3.899, 6.552], [1.789, 6.671, 9.835], [9.313, 9.428, 10.658], [6.466, 5.148, 3.526], [9.119, 6.598, 6.806], [11.208, 5.183, 0.071], [9.474, 1.266, 0.963], [4.033, 3.605, 4.354], [5.729, 10.624, 11.134], [2.781, 4.353, 7.122], [11.339, 2.484, 1.847], [7.324, 9.964, 8.924], [3.329, 9.503, 2.438], [3.248, 4.713, 9.966], [2.854, 11.129, 6.726], [9.104, 4.576, 10.756], [1.125, 0.76, 2.815], [9.863, 0.469, 7.815], [6.866, 8.518, 6.481], [11.349, 3.74, 7.767], [0.485, 9.39, 2.97], [3.917, 0.674, 4.101], [2.231, 8.457, 5.216], [2.088, 9.133, 0.469], [5.649, 5.233, 6.347], [10.645, 7.798, 1.553], [2.345, 8.89, 8.119], [9.095, 3.956, 8.448], [1.396, 3.556, 0.321], [0.595, 1.503, 7.925], [3.852, 3.527, 0.459], [5.994, 4.108, 1.413], [5.528, 7.873, 1.119], [4.247, 8.008, 10.039], [9.344, 9.49, 7.946], [1.995, 2.368, 9.654], [5.252, 8.015, 4.15], [7.887, 7.559, 11.346], [1.769, 2.144, 5.391], [9.956, 0.226, 10.32], [7.125, 10.513, 4.262], [4.363, 7.267, 6.97], [9.655, 0.179, 3.182], [9.482, 3.11, 3.218]]}}, "run_times": ["melt and quenches on learned NEPs in LAMMPS, and an anneal on PET-MAD-S 1.6, 6 runs (111 to 115 atoms): 5,783 to 6,408 s each on 4 vCPUs (AMD EPYC).", "r²SCAN+rVV10 relaxation in VASP, 6 runs (111 to 115 atoms): 316 to 1,065 s each on 16 vCPUs (AMD EPYC, Intel Xeon).", "r²SCAN response to a field in VASP, 4 runs (111 to 115 atoms): 685 to 1,385 s each on 16 vCPUs (AMD EPYC, Intel Xeon).", "r²SCAN response to a field in VASP (again, by damped steps, as the Born charges had missed their sum rule), 2 runs (111 to 115 atoms): 4,444 to 5,120 s each on 16 vCPUs (AMD EPYC).", "r²SCAN+rVV10 force constants in VASP, 4 runs (111 to 115 atoms): 518 to 806 s each on 16 vCPUs (AMD EPYC, Intel Xeon).", "r²SCAN+rVV10 elastic constants in VASP, 6 runs (111 to 115 atoms): 725 to 1,222 s each on 16 vCPUs (AMD EPYC, Intel Xeon).", "HSE06 levels in VASP, 4 runs (111 to 115 atoms): 131 to 174 s each on 16 vCPUs (AMD EPYC, Intel Xeon).", "r²SCAN optical spectrum in VASP, 4 runs (111 to 115 atoms): 432 to 523 s each on 16 vCPUs (AMD EPYC, Intel Xeon)."]}